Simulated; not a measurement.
{"formula": "CrFe", "space_group": "P4/nmm", "property": "Bader charges", "method": {"name": "r²SCAN, with Bader's analysis of the density", "program": "our DFT code", "known_error": "In our tests on over 100 crystals, our DFT code's and VASP's mean charges of an element differed by 0.01 e in the median, and by about 0.3 e at most, in perchlorates, where our DFT code's match a calculation with all the electrons."}, "notes": ["A Bader charge is not an oxidation state: in a salt it's usually smaller, and in an alloy it also counts how the atoms share the space.", "Our own script averages the atoms' charges, and gives any maximum of the density on a bond between two like atoms of a non-metal or metalloid to those atoms.", "Electrons between the atoms, as in an electride, count as an atom's unless the density has a maximum there.", "The remaining notes are on the crystal's structure and ground state.", "r²SCAN puts the magnetic metals Cr, Fe and Co too low in energy beside many of their compounds, so one that has been made can seem unstable, most of all where that element is among its competing phases.", "r²SCAN can give a metal moments that are too large, or that the real one lacks, and can choose the wrong order."], "values": {"mean_charges_e": {"Cr": 0.21, "Fe": -0.21}, "mean_basin_volumes_Å3": {"Cr": 12.1, "Fe": 12.6}}, "structure": {"origin_choice": 2, "cell": {"a": 2.922, "c": 5.789}, "sites": [["Cr", "2c", 0.25, 0.25, 0.1263], ["Fe", "2c", 0.25, 0.25, 0.6164]], "relaxed_in": "r²SCAN", "starting_structure": "a calculated one from the Alexandria database"}, "ground_state": {"method": "r²SCAN", "program": "our DFT code", "energy_above_hull_meV_per_atom": 152, "magnetic_order": "antiferromagnetic"}, "notes_on_the_results": {"notes": ["The remaining notes are on the crystal's structure and ground state.", "The crystal's relaxation began in space group P2_1/m with 4 atoms in the primitive cell, and ended within 0.03 Å of the higher symmetry of space group P4/nmm."]}, "run_times": {"this_property": ["Our DFT code, r²SCAN single point with Bader charges (8 atoms, 864 k-points, spin-polarised): 47 s on 16 vCPUs (Intel Xeon)."]}}